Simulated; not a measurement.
{"formula": "Sr2IrO4", "space_group": "I4_1/acd", "property": "Raman spectrum", "method": {"name": "harmonic modes at Γ, from force constants by displacements in r²SCAN", "program": "The DFT code, with our own scripts for the modes and their symmetries", "known_error": "In our tests on 8 metals, half of 23 measured Raman lines were met within 2.1%, but three were 13 to 15% off."}, "notes": ["Only a few kinds of bond are examined in naming a mode's motion, so it may also stretch others.", "The lines' areas aren't calculated.", "Scattering by magnons is left out.", "The k-points can move a metal's low modes far: in our tests a denser mesh raised one by half in one metal, and made a large imaginary one real in another.", "The values leave out spin–orbit coupling.", "The remaining notes are on the crystal's structure and ground state.", "Without a U, r²SCAN can turn an insulating oxide or halide with moments into a metal.", "The magnetic orders were compared without spin–orbit coupling, which is strong on Ir, and can change which is lowest.", "r²SCAN can give a metal moments that are too large, or that the real one lacks, and can choose the wrong order."], "caution": "Some of these results are doubtful; see the notes after them.", "values": {"lines_allowed_by_symmetry": 25, "strongest_line_cm-1": null, "strongest_line_percent_of_area": null, "strongest_line_efficiency_1e-9_per_cm_per_sr": null, "total_efficiency_1e-9_per_cm_per_sr": null, "lines": [{"frequency_cm-1": 58, "symmetry": "Eg", "kinetic_energy_and_motion": "Ir 59%, Sr 24%, O 16%"}, {"frequency_cm-1": 70, "symmetry": "Eg", "kinetic_energy_and_motion": "Sr 72%, O 28%"}, {"frequency_cm-1": 100, "symmetry": "Eg", "kinetic_energy_and_motion": "Sr 91%"}, {"frequency_cm-1": 114, "symmetry": "Eg", "kinetic_energy_and_motion": "Sr 86%"}, {"frequency_cm-1": 115, "symmetry": "B1g", "kinetic_energy_and_motion": "Ir 73%"}, {"frequency_cm-1": 136, "symmetry": "Eg", "kinetic_energy_and_motion": "Sr 70%, Ir 23%"}, {"frequency_cm-1": 149, "symmetry": "B2g", "kinetic_energy_and_motion": "Ir 59%, Sr 34%"}, {"frequency_cm-1": 176, "symmetry": "B1g", "kinetic_energy_and_motion": "Sr 78%, Ir 18%"}, {"frequency_cm-1": 183, "symmetry": "B2g", "kinetic_energy_and_motion": "Sr 64%, Ir 34%"}, {"frequency_cm-1": 188, "symmetry": "A1g", "kinetic_energy_and_motion": "Sr 76%, O 24%"}, {"frequency_cm-1": 200, "symmetry": "Eg", "kinetic_energy_and_motion": "O 39%, Ir 37%, Sr 24%"}, {"frequency_cm-1": 214, "symmetry": "Eg", "kinetic_energy_and_motion": "O 51%, Ir 25%, Sr 24%"}, {"frequency_cm-1": 231, "symmetry": "Eg", "kinetic_energy_and_motion": "O 97%"}, {"frequency_cm-1": 256, "symmetry": "A1g", "kinetic_energy_and_motion": "O 76%, Sr 24%"}, {"frequency_cm-1": 292, "symmetry": "Eg", "kinetic_energy_and_motion": "O 93%"}, {"frequency_cm-1": 315, "symmetry": "Eg", "kinetic_energy_and_motion": "O 82%"}, {"frequency_cm-1": 329, "symmetry": "Eg", "kinetic_energy_and_motion": "O 92%"}, {"frequency_cm-1": 385, "symmetry": "B2g", "kinetic_energy_and_motion": "O 98%"}, {"frequency_cm-1": 387, "symmetry": "B1g", "kinetic_energy_and_motion": "O 93%"}, {"frequency_cm-1": 391, "symmetry": "Eg", "kinetic_energy_and_motion": "O 90%"}, {"frequency_cm-1": 474, "symmetry": "B2g", "kinetic_energy_and_motion": "O 94%; stretches Ir–O"}, {"frequency_cm-1": 556, "symmetry": "A1g", "kinetic_energy_and_motion": "O 100%; stretches Ir–O"}, {"frequency_cm-1": 572, "symmetry": "B1g", "kinetic_energy_and_motion": "O 91%; stretches Ir–O"}, {"frequency_cm-1": 652, "symmetry": "B1g", "kinetic_energy_and_motion": "O 100%; stretches Ir–O"}, {"frequency_cm-1": 659, "symmetry": "Eg", "kinetic_energy_and_motion": "O 92%; stretches Ir–O"}], "optical_modes_by_where_symmetry_allows_them": {"Raman": "3A1g + 5B1g + 4B2g + 13Eg", "infrared": "4A2u + 12Eu", "neither Raman nor infrared": "4A1u + 4A2g + 4B1u + 3B2u"}}, "structure": {"origin_choice": 2, "cell": {"a": 5.475, "c": 25.923}, "sites": [["Sr", "16d", 0, 0.25, 0.0504], ["Ir", "8a", 0, 0.25, 0.375], ["O", "16d", 0, 0.25, 0.2952], ["O", "16f", 0.1963, 0.4463, 0.125]], "relaxed_in": "r²SCAN", "starting_structure": "a measured one from the Crystallography Open Database"}, "ground_state": {"method": "r²SCAN", "program": "dft", "energy_above_hull_meV_per_atom": 7, "magnetic_order": "ferromagnetic", "kind_of_order_is_decided_in_this_method": false}, "notes_on_the_results": {"notes": ["In r²SCAN the crystal has no gap, so any laser would be in resonance.", "A separate calculation of its harmonic spectrum, by frozen waves, found no imaginary mode at its own wavevectors.", "The remaining notes are on the crystal's structure and ground state.", "The magnetic order is undecided, since the lowest states are too close to rank with confidence.", "The Ir ions lie on a symmetry axis and, by a rough count from the net moment, may have their d level partly filled. Uniform strains that split it led to no clearly lower state, but no run started from a Jahn–Teller distortion that alternates from ion to ion. So r²SCAN could have missed a gap that needs such a distortion, or an order of the orbitals or charges.", "The ground state's Fermi level lies about 0.7 eV below a gap of about 0.8 eV, with 4 holes between them for every 28 atoms.", "Spin–orbit coupling takes the ground state's largest spin moment from 0.46 to 0.09 μB."]}, "run_times": {"this_property": ["r²SCAN finite-difference Γ-point phonons with their ground state (28 atoms, 243 k-points, spin-polarised): 42 min on 16 vCPUs (AMD EPYC)."]}}